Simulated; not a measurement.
{"formula": "GaSe2", "space_group": "P1", "property": "orbital make-up of the electronic states", "method": {"name": "r²SCAN+rVV10, with Löwdin's projections of the states", "program": "our DFT code", "known_error": "In our tests on 61 crystals, our DFT code and VASP agreed within 0.05 eV on a centre and 1 point on a share nine times in ten, but another choice of orbitals often changes a share by 10 to 60% of itself, and typically moves a centre by 0.1 eV, or by 0.3 for an early metal's d and 0.7 for a metal's p."}, "notes": ["Our DFT code projects the states on free atoms' orbitals, made orthogonal by Löwdin's method, and our own script averages over energy, so counts and shares are approximate.", "A shell's centre is the mean energy of the middle 80% of its filled states, over all its element's atoms, and its marks are the means around their 10% and 90% points. Its count includes its share of the bonds, so a formally empty shell has one too.", "Energies are from the valence-band top, and states are counted down to −17 eV. A shell may have gaps between its marks, so its centre is a mean and needn't be a level. Weight in a distant band can pull a mark far out, and the centre too.", "The shares of the highest filled and the lowest empty state are means over any states that are degenerate with them. Those within 0.3 eV can differ, since a flatter band nearby can outweigh that state.", "The rest of the states lies in shells that aren't named, such as most elements' outer s, or in no orbital, as between the atoms.", "These states are calculated without spin–orbit coupling, which would split Se 4p."], "caution": "The crystal's structure or ground state is in some doubt; see the notes after the results.", "values": {"filled_shells": {"Ga 4s": {"electrons_per_atom": 1.1, "centre_eV": -7.4, "lower_mark_eV": -13.8, "upper_mark_eV": -4.0}, "Ga 4p": {"electrons_per_atom": 1.7, "centre_eV": null, "lower_mark_eV": null, "upper_mark_eV": -1.9}, "Se 4p": {"electrons_per_atom": 4.3, "centre_eV": -3.0, "lower_mark_eV": -6.2, "upper_mark_eV": -0.9}}, "shares_within_0.3_eV_of_the_valence_band_top_percent": {"Se 4p": 95, "Ga 4p": 3, "Ga 4s": 1, "the rest": 2}, "shares_within_0.3_eV_of_the_conduction_band_bottom_percent": {"Se 4p": 60, "Ga 4s": 14, "Ga 4p": 12, "the rest": 14}, "shares_of_the_highest_filled_state_percent": {"Se 4p": 96, "Ga 4p": 1, "the rest": 2}, "shares_of_the_lowest_empty_state_percent": {"Se 4p": 52, "Ga 4s": 22, "Ga 4p": 9, "the rest": 17}}, "structure": {"cell": {"a": 3.849, "b": 6.041, "c": 6.901, "alpha": 69.54, "beta": 87.06, "gamma": 81.91}, "sites": [["Ga", "1a", 0, 0, 0], ["Ga", "1a", 0.324, 0.582, 0.739], ["Se", "1a", 0.1234, 0.9949, 0.6667], ["Se", "1a", 0.4014, 0.4863, 0.4292], ["Se", "1a", 0.4973, 0.8919, 0.2387], ["Se", "1a", 0.8427, 0.4184, 0.9709]], "relaxed_in": "r²SCAN+rVV10", "starting_structure": "a calculated one from the Alexandria database"}, "ground_state": {"method": "r²SCAN+rVV10", "program": "our DFT code", "energy_above_hull_meV_per_atom": 82, "magnetic_order": "none"}, "notes_on_the_results": {"notes": ["Part of Ga 4p lies far down, among the s bands, which pull its lower mark down to −14.0 eV, and can pull its centre too, which comes out at −6.02 eV, so neither is given as a value.", "The remaining notes are on the crystal's structure and ground state.", "At its size, the gap in r²SCAN+rVV10 is typically 20 to 40% too narrow, by our tests, and can be under half the real one."]}, "run_times": {"this_property": ["Our DFT code, r²SCAN+rVV10 single point with density of states (6 atoms, 140 k-points, 1,350-point k-mesh for the density of states): 43 s on 16 vCPUs (AMD EPYC)."]}}